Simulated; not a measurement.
{"formula": "Sr2Ge3O8", "space_group": "C2/m", "property": "point defect", "of": {"defect": "interstitial Sr"}, "method": {"name": "HSE06 supercell at one k-point, with the atoms held where r²SCAN left them after a search in PBEsol, and corrected for its size", "program": "VASP 6.6.1, with our DFT code for the band gap and the permittivities, and pydefect 0.10.1 for the correction"}, "notes": ["Charges from +2 to 0 were calculated, in a supercell of 78 atoms whose images lie 9.9 Å apart. There, at one mean-value k-point, away from Γ, VASP relaxed seven defect structures with PBEsol, and then, with r²SCAN, the best at each charge that the defect held. A relaxation stops, often at its first step in the second functional, once it is predicted to gain under 4 meV more in the first or 8 meV in the second, and that gain is counted. One that runs out of steps may have up to 50 meV left. The size correction (after Kumagai and Oba) uses a static permittivity of 8.1 to 15.4 by axis.", "Only its likeliest places were calculated, so a lower one may have been missed. Only the nearest neighbours are listed, so longer bonds may be left out.", "The remaining notes are on the crystal's structure and ground state.", "The gap in r²SCAN is typically 20 to 30% too narrow, by our tests."], "caution": "Some of these results are doubtful; see the notes after them.", "values": {"host_band_gap_eV": 4.67, "stable_charges": null, "transition_levels": [{"charges": "+2/+1", "above_valence_band_eV": null, "below_conduction_band_eV": null}, {"charges": "+1/0", "above_valence_band_eV": null, "below_conduction_band_eV": null}]}, "structure": {"cell": {"a": 11.768, "b": 5.973, "c": 4.969, "beta": 109.83}, "sites": [["Sr", "4i", 0.2778, 0, 0.8312], ["Ge", "2a", 0, 0, 0], ["Ge", "4h", 0, 0.2639, 0.5], ["O", "4i", 0.0936, 0, 0.3969], ["O", "4i", 0.3983, 0, 0.5256], ["O", "8j", 0.0904, 0.218, 0.8828]], "relaxed_in": "r²SCAN", "starting_structure": "a calculated one from the Alexandria database"}, "ground_state": {"method": "r²SCAN", "program": "our DFT code", "energy_above_hull_meV_per_atom": 51, "magnetic_order": "none"}, "notes_on_the_results": {"notes": ["VASP then ran HSE06 on two of the defect's structures and on the perfect cell, with the atoms held. Those are the states that were stable in r²SCAN or might become so, and the hybrid hasn't tested any other charge. The valence-band top is the perfect cell's highest level, moved by r²SCAN's step from its k-point to the true top, and the gap of 4.7 eV is HSE06's by our DFT code.", "As the Fermi level rises through the gap, the defect's charge seems to go from +2 to +1, then 0. (+2/+1) isn't settled: at a charge of +1, the study in r²SCAN, with self-interaction taken out, traps its electron, and the hybrid binds it less than that study does, and by under 0.6 eV if at all, on a structure from that study. (+1/0) isn't settled: at a charge of +1, the study in r²SCAN, with self-interaction taken out, traps its electron, and the hybrid binds it less than that study does, and by under 0.6 eV if at all, on a structure from that study. It isn't known whether the defect can turn negative.", "Counting from the valence-band top, the study from r²SCAN's energies, in the same gap, has (+2/+1) at 3.44 eV; (+1/0) not settled. That study's energy at a charge of +1 isn't plain r²SCAN's, whose self-interaction tends to spread a carrier. The trapped electron's energy is taken from its orbital, as calculated in the same structure without that carrier. Not all of that study's levels are settled.", "At a charge of +2, it has 6 O at 2.29 to 2.70 Å, and one Sr atom has moved 1.7 Å away from it.", "With self-interaction taken out, the study in r²SCAN traps an electron 1.22 eV from the conduction-band bottom, at a charge of +1. Methods can differ by half an eV or more on such a carrier, even on one structure.", "These further numbers aren't settled. A state at a charge of +1 isn't counted, since a carrier is bound less than in r²SCAN with its self-interaction taken out. If it is counted, then by HSE06's own states, at +2 and +1, (+2/+1) lies 0.60 eV below the conduction-band bottom.", "HSE06 often makes so wide a gap too narrow, by a few tenths of an eV or, in the widest, by over 2 eV, so levels may lie further from one edge or both than is given, and one just inside the true gap may be missed."], "on_the_method": {"known_error": "This sort of defect wasn't checked systematically, but donors' levels deeper than 0.1 eV were 0.3 eV from measured ones on average, and anion vacancies' 0.5 eV."}}, "run_times": {"this_property": ["Our DFT code, r²SCAN single point (13 atoms, 60 k-points): 10 s on 4 vCPUs (Intel Xeon).", "Our DFT code, HSE06 single point with band energies (13 atoms, 32 k-points, bands at 2 k-points): 39 s on 16 vCPUs (Intel Xeon).", "Our DFT code, r²SCAN single point with band energies (13 atoms, 135 k-points, bands at 4 k-points): 15 s on 4 vCPUs (Intel Xeon).", "Our DFT code, r²SCAN DFPT Γ-point phonons, permittivity and Born charges with their ground state (13 atoms, 60 k-points, further k-points of its own for the field's response): 25 s on 16 vCPUs (AMD EPYC).", "pydefect, finite-size charge corrections, 15 runs: 2 to 3 s each on 4 vCPUs (Intel Xeon), summing to 32 s.", "Its runs, timed or not, include those on the perfect crystal, and the semilocal search for the defect's structures."]}}